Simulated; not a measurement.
{"formula": "Cs3LaBi2Se6", "space_group": "C2/m", "property": "spin–orbit splittings at the band edges", "method": {"name": "r²SCAN with spin–orbit coupling", "program": "dft", "known_error": "In our tests on 11 semiconductors with no atom heavier than tellurium, r²SCAN's split-off energies were typically 5% under the measured ones (in Carrier and Wei, arXiv:cond-mat/0403409), while its gaps are usually too narrow, and its spin splittings have had only one test against measurement (Sakano et al., arXiv:1205.3005)."}, "notes": ["The bands, and so the gap, were made self-consistent with spin–orbit coupling, with no atom moved.", "The crystal has an inversion, which with time reversal keeps every level twofold, so no band's spins are split.", "Coordinates of k are in the reciprocal axes of the conventional cell.", "The remaining notes are on the crystal's structure and ground state.", "Without spin–orbit coupling, the gap in r²SCAN+rVV10 of a compound of Pb, Bi or Po can be far wider than the real one, as it is in PbTe and Bi₂Te₃.", "With spin–orbit coupling a gap in r²SCAN+rVV10 is usually too narrow, so it needn't be nearer the real one than the gap without."], "structure": {"cell": {"a": 7.548, "b": 13.078, "c": 8.703, "beta": 106.82}, "sites": [["Cs", "2a", 0, 0, 0], ["Cs", "4g", 0, 0.3338, 0], ["La", "2d", 0, 0.5, 0.5], ["Bi", "4h", 0, 0.1666, 0.5], ["Se", "4i", 0.2255, 0, 0.6937], ["Se", "8j", 0.234, 0.3305, 0.694]], "relaxed_in": "r²SCAN+rVV10", "starting_structure": "a calculated one from the Alexandria database"}, "values": {"r²SCAN_gap_without_the_coupling_eV": 2.32, "r²SCAN_gap_with_the_coupling_eV": 1.75, "valence_top_at": "near k = (0.1, 0.02, −0.29)", "conduction_bottom_at": "zone-boundary point k = (0, 0, 0.5)", "valence_spin_splitting_meV": 0, "valence_spin_splitting_coefficient_α_eV_Å": 0, "conduction_spin_splitting_meV": 0, "conduction_spin_splitting_coefficient_α_eV_Å": 0}, "ground_state": {"method": "r²SCAN+rVV10", "program": "dft", "energy_above_hull_meV_per_atom": 0, "magnetic_order": "none"}, "notes_on_the_results": {"notes": ["Without the coupling, neither edge is a threefold level that lies clear of the other bands, so no split-off energy is given."]}, "run_times": {"this_property": ["r²SCAN single point, 2 runs (12 atoms): 19 s (3×3×3 k-mesh) and 42 s (100 k-points) on 4 vCPUs (Intel Xeon).", "r²SCAN single point with band energies (12 atoms, 3×3×3 k-mesh, bands at 76 k-points): 18 s on 16 vCPUs (Intel Xeon).", "r²SCAN single point with band energies, 2 runs (12 atoms, 3×3×3 k-mesh): 24 s (bands at 10 k-points) and 49 s (bands at 32 k-points) on 4 vCPUs (Intel Xeon).", "r²SCAN+SOC single point with band energies (12 atoms, 3×3×3 k-mesh, with a search for the band edges over many further k-points): 27 s on 16 vCPUs (Intel Xeon).", "Together these used 21 vCPU-minutes."]}}